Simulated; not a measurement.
{"formula": "K2O", "space_group": "Fm-3m", "property": "relaxed structure and ground state", "method": {"name": "BEEF-vdW", "program": "VASP 6.6.1", "in_general": "The crystal is relaxed with density functional theory in VASP, a plane-wave PAW code, using BEEF-vdW, a nonlocal van der Waals functional that was trained on molecules, solids and surfaces, with spin. DFT starts from a learned potential's guess (PET-MAD or PET-OMat) where that lies near the starting structure, and from the starting structure too where the guess goes far. A few collinear magnetic orders are tried wherever a moment survives, and the relaxation keeps the starting symmetry unless such an order lowers it. All this is at 0 K, for perfectly ordered crystals, without zero-point energy, spin–orbit coupling or a Hubbard U. VASP gives the energies, forces and stresses, and our own optimiser moves the atoms and the cell, with the stress corrected for the finite cutoff."}, "structure": {"cell": {"a": 6.551}, "sites": [["K", "8c", 0.25, 0.25, 0.25], ["O", "4a", 0, 0, 0]], "relaxed_in": "BEEF-vdW", "starting_structure": "a measured one from the Crystallography Open Database", "before_relaxation": {"space_group": "Fm-3m", "cell": {"a": 6.436}, "sites": [["K", "8c", 0.25, 0.25, 0.25], ["O", "4a", 0, 0, 0]]}}, "values": {"volume_Å3_per_atom": 23.42, "density_g_per_cm3": 2.23, "formation_energy_eV_per_atom": -1.075, "band_gap_eV": 1.67, "least_direct_gap_eV": 2.05, "magnetic_order": "none"}, "measured": ["Measured at an unlisted temperature: a = 6.436 Å (Zintl et al., Zeitschrift für Elektrochemie und angewandte physikalische Chemie 40, 588, 1934; COD 1010878). Cells that old were often given in kX units, and so may be 0.2% too short. The relaxed volume is 5.5% larger."], "notes_on_the_results": {"notes": ["Relaxed K₂O: space group Fm-3m, 3 atoms in the primitive cell, 23.42 Å³ per atom, 2.23 g/cm³", "Neighbours: K has 4 O at 2.84 Å [KO₄ tetrahedron]. O has 8 K at 2.84 Å [OK₈ cube]. The shortest K–K distance is 3.28 Å.", "Formation energy: −1.075 eV per atom, from bcc K (space group Im-3m) and O₂ molecules.", "Magnetism: no moments survive from a start with parallel spins.", "Band gap (BEEF-vdW): 1.67 eV, indirect, from X to Γ. The least direct gap is 2.05 eV, at Γ."]}, "run_times": {"this_calculation": ["VASP, BEEF-vdW single point, 2 runs (3 atoms): 18 s (7×7×7 k-mesh) and 23 s (4×4×4 k-mesh, spin-polarised, light settings) on 16 vCPUs (AMD EPYC).", "The learned potential PET-OMat, finite-difference Hessian to precondition DFT's relaxation (3 atoms): 9 s on 4 vCPUs (AMD EPYC).", "VASP, BEEF-vdW relaxation (3 atoms, 4×4×4 k-mesh, 3 steps): 56 s on 16 vCPUs (AMD EPYC).", "VASP, BEEF-vdW single point with band energies (3 atoms, 5×5×5 k-mesh, bands at 75 k-points): 68 s on 16 vCPUs (Intel Xeon).", "Together these used 45 vCPU-minutes."]}}